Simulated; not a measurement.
{"material": "Ti₅Ge₃ on c-BN(110)", "family": "contacts to nitride semiconductors", "design": {"semiconductor": "c-BN", "face": "(110)", "contact": "Ti5Ge3"}, "name": "Ti₅Ge₃ on c-BN(110)", "semiconductor": "c-BN", "semiconductor_face": "(110)", "contact": "Ti5Ge3", "contact_structure": "Mn₅Si₃ type", "contact_space_group": "P6_3/mcm", "spin": "none, so any magnetic order is left out", "terminating_element": null, "segregated_element": null, "method": "Periodic cells of alternating semiconductor and contact, each with two interfaces and its own orientation of the contact, which takes the strain. The learned potential PET-MAD chose each cell's endings and arrangement. Our DFT code then relaxed all but the semiconductor's middle in r²SCAN (PAW, 480 eV). A barrier joins r²SCAN's Fermi level to the bulk's HSE06 band edges through the electrostatic potential in that middle, with spin–orbit coupling in the valence edge. It and the interface energy are means of the cell's two interfaces. The interface energy is against the bulk semiconductor and the strained contact, whose strain energy is the learned potential's, at the chemical potentials given, which are in the middle of any range that is left free, and against the pure element for any added atoms. That with no reservoir has each cell at the potentials that favour it least, of those that the two crystals allow. A relaxation has settled once its forces are under 0.12 eV/Å and the next step promises under 0.03 eV, or once they are under 0.35 eV/Å and two steps have gained under 0.03 eV.", "check_against_measurements": {"summary": "This method failed its comparison with measurements on such contacts. Against published electron barriers of 13 contacts on GaN and AlN, it was 1.16 eV off (root mean square), though studies of n-type and p-type layers differ by more than that among themselves. Within one study, the difference between two contacts was 1.00 eV off, which is worse than the 0.42 eV of predicting none. AlGaN₂, BN, most compounds and interface energies are unchecked. That comparison came before the search was made to favour stoichiometric faces, and a rerun of most of its cases was still worse than predicting none. The calculated gaps of GaN and AlN are 3.15 and 5.61 eV, against a measured 3.43 (Liu et al., MRS Proceedings) and 6.02 (Physical Review B 82, 075208, 2010). So these values are this method's, and aren't known to be a real contact's.", "properties": {}}, "notes": ["with one cell, the barrier is that of the arrangement found, and another search could give a different one", "every interface is clean and at 0 K; the search lets the outer 3 to 4 Å of each crystal mix, which for a reactive metal can take up most or all of the contact, as that may be only 11 Å thick", "the search is short and can miss the lowest arrangement, and the barriers have no image lowering or band bending", "the k-mesh is shifted to leave out the zone's centre, so states at a band's very edge aren't sampled; a negative barrier means that the Fermi level lies in the band, and its size is rough", "VASP supplied the band edges' small steps from the k-mesh to the true extrema, and the spin–orbit shift", "in choosing the cells, any more or less N than a stoichiometric face has was priced at whichever end of the semiconductor's range of chemical potentials favours it least"], "electron_barrier_eV": 3.21, "hole_barrier_eV": 2.57, "hse06_band_gap_eV": 5.78, "interface_energy_J_per_m2": 2.44, "interface_energy_with_no_reservoir_J_per_m2": 3.19, "values_are": "means over the cells", "cells_without_a_result": 0, "barrier_standard_error_eV": 0.27, "barrier_standard_error_is": "from the 0.27 eV by which such a contact's cells usually scatter", "chemical_potentials_against_the_elements_eV": {"B": -1.32, "N": -1.32, "Ti": -0.61, "Ge": -1.01}, "cells": [{"contact_face": "(10-10)", "contact_strains_percent": [-1.7, -4.3], "area_angstrom2": 36.9, "formula": "B54Ge16N56Ti28", "electron_barrier_eV": 3.21, "hole_barrier_eV": 2.57, "interface_energy_J_per_m2": 2.44, "k_mesh": [6, 4, 1], "largest_force_eV_per_angstrom": 0.224, "relaxation_settled": true, "thickest_mixed_layer_angstrom": 0.0, "contact_atoms": 44, "contact_atoms_over_3.6_angstrom_from_the_semiconductors": 32, "structure_from_the_learned_potential": {"lattice_angstrom": [[5.11, 0.0, 0.0], [0.0, 7.227, 0.0], [-1.289, -1.803, 36.222]], "species": ["Ti", "Ti", "Ge", "Ge", "Ge", "Ge", "Ti", "Ti", "Ti", "Ti", "N", "N", "B", "N", "N", "B", "B", "N", "B", "B", "N", "B", "N", "N", "B", "B", "N", "N", "N", "N", "B", "B", "B", "N", "N", "N", "N", "B", "B", "B", "B", "N", "N", "N", "N", "B", "B", "B", "B", "N", "N", "N", "N", "B", "B", "B", "B", "N", "N", "N", "N", "B", "B", "B", "B", "N", "N", "N", "N", "B", "B", "B", "B", "N", "N", "N", "N", "B", "B", "B", "B", "N", "N", "B", "N", "B", "N", "B", "B", "N", "N", "N", "B", "B", "N", "B", "B", "B", "B", "B", "N", "N", "N", "N", "B", "B", "B", "N", "N", "N", "B", "B", "N", "B", "B", "N", "B", "N", "N", "N", "Ti", "Ti", "Ti", "Ti", "Ge", "Ge", "Ge", "Ge", "Ti", "Ti", "Ti", "Ti", "Ti", "Ge", "Ge", "Ti", "Ti", "Ti", "Ti", "Ti", "Ge", "Ge", "Ge", "Ge", "Ti", "Ti", "Ti", "Ti", "Ti", "Ge", "Ge", "Ti", "Ti", "Ti"], "cartesian_positions_angstrom": [[0.011, 2.469, -11.268], [2.555, 2.471, -11.265], [1.281, 4.718, -10.94], [3.838, 0.257, -10.808], [3.837, 3.865, -9.447], [1.283, 1.027, -9.45], [0.011, 6.029, -8.947], [2.552, 6.027, -8.949], [1.281, 3.412, -8.623], [3.832, 1.628, -7.934], [2.467, 2.731, -7.02], [0.085, 2.731, -7.021], [1.281, 5.48, -6.985], [5.103, 6.312, -6.974], [2.564, 6.318, -6.973], [3.832, 5.54, -6.887], [1.276, 1.936, -6.786], [3.83, 4.499, -5.787], [2.555, 3.615, -5.756], [5.105, 3.615, -5.757], [1.279, 0.88, -5.745], [2.58, 0.012, -5.722], [3.833, 0.865, -5.757], [1.273, 4.522, -5.748], [5.088, 0.013, -5.73], [3.836, 1.796, -4.509], [5.111, 2.716, -4.475], [2.554, 2.711, -4.474], [2.552, 6.315, -4.457], [0.001, 6.32, -4.462], [1.277, 5.419, -4.456], [3.833, 5.419, -4.443], [1.276, 1.819, -4.439], [3.832, 4.517, -3.194], [3.832, 0.903, -3.194], [1.278, 4.517, -3.194], [1.278, 0.903, -3.194], [0.0, 0.0, -3.194], [0.0, 3.613, -3.194], [2.555, 0.0, -3.194], [2.555, 3.613, -3.194], [0.0, 6.323, -1.916], [0.0, 2.71, -1.916], [2.555, 6.323, -1.916], [2.555, 2.71, -1.916], [1.278, 1.807, -1.916], [1.278, 5.42, -1.916], [3.832, 1.807, -1.916], [3.832, 5.42, -1.916], [1.278, 0.903, -0.639], [1.278, 4.517, -0.639], [3.832, 0.903, -0.639], [3.832, 4.517, -0.639], [2.555, 3.613, -0.639], [2.555, 7.227, -0.639], [5.11, 3.613, -0.639], [5.11, 7.227, -0.639], [2.555, 2.71, 0.639], [2.555, 6.323, 0.639], [0.0, 2.71, 0.639], [0.0, 6.323, 0.639], [3.832, 5.42, 0.639], [3.832, 1.807, 0.639], [1.278, 5.42, 0.639], [1.278, 1.807, 0.639], [3.832, 4.517, 1.916], [3.832, 0.903, 1.916], [1.278, 4.517, 1.916], [1.278, 0.903, 1.916], [0.0, 0.0, 1.916], [0.0, 3.613, 1.916], [2.555, 0.0, 1.916], [2.555, 3.613, 1.916], [0.0, 6.323, 3.194], [0.0, 2.71, 3.194], [2.555, 6.323, 3.194], [2.555, 2.71, 3.194], [1.278, 1.807, 3.194], [1.278, 5.42, 3.194], [3.832, 1.807, 3.194], [3.832, 5.42, 3.194], [3.824, 4.518, 4.468], [3.834, 0.904, 4.464], [2.558, 0.001, 4.457], [1.281, 0.904, 4.468], [5.113, 0.001, 4.462], [1.274, 4.516, 4.47], [-0.006, 3.61, 4.468], [2.551, 3.605, 4.468], [2.552, 6.319, 5.744], [-0.002, 6.316, 5.736], [-0.002, 2.702, 5.747], [1.281, 1.804, 5.739], [3.832, 5.417, 5.738], [2.55, 2.711, 5.752], [1.275, 5.417, 5.741], [3.825, 1.805, 5.737], [-0.002, 3.623, 6.984], [2.556, -0.001, 6.996], [-0.002, -0.002, 6.997], [1.278, 0.889, 7.012], [3.83, 0.891, 7.009], [3.829, 4.516, 7.02], [1.275, 4.513, 7.021], [2.553, 3.604, 7.058], [1.293, 1.826, 8.271], [3.799, 1.818, 8.272], [-0.012, 2.685, 8.288], [-0.008, 6.324, 8.288], [2.548, 2.674, 8.298], [3.826, 5.416, 8.304], [1.274, 5.419, 8.304], [2.551, 6.298, 8.324], [5.103, 3.744, 9.329], [2.55, 0.121, 9.422], [1.283, 0.902, 9.519], [5.109, 0.063, 9.522], [3.82, 0.894, 9.519], [1.179, 4.542, 9.571], [3.92, 4.544, 9.572], [2.553, 3.442, 10.481], [-0.001, 5.228, 11.17], [1.27, 0.611, 11.493], [3.838, 0.609, 11.494], [-0.004, 2.84, 11.996], [2.554, 5.673, 12.003], [2.558, 2.066, 13.355], [0.002, 6.528, 13.489], [1.271, 4.276, 13.815], [3.838, 4.28, 13.818], [-0.001, 1.627, 14.373], [2.557, 6.968, 14.356], [-0.0, 6.256, 16.061], [-0.0, 3.555, 16.037], [2.553, 5.041, 16.03], [2.554, 2.336, 16.012], [2.549, 6.954, 17.733], [-0.004, 1.64, 17.73], [1.277, 4.304, 18.242], [3.83, 4.302, 18.242], [-0.004, 6.527, 18.659], [2.552, 2.072, 18.639], [-0.0, 2.915, 20.111], [2.553, 5.686, 20.131], [1.275, 0.689, 20.528], [3.828, 0.691, 20.529], [-0.003, 5.253, 21.042], [2.554, 3.341, 21.039], [-0.003, 2.643, 22.71], [-0.003, 7.169, 22.734], [2.55, 1.429, 22.742], [2.551, 5.95, 22.76], [2.546, 3.356, 24.417], [-0.008, 5.243, 24.4]]}, "structure_relaxed_in_r2scan": {"lattice_angstrom": [[5.11, 0.0, 0.0], [0.0, 7.227, 0.0], [-1.283, -1.822, 36.201]], "species": ["Ti", "Ti", "Ge", "Ge", "Ge", "Ge", "Ti", "Ti", "Ti", "Ti", "N", "N", "B", "N", "N", "B", "B", "N", "B", "B", "N", "B", "N", "N", "B", "B", "N", "N", "N", "N", "B", "B", "B", "N", "N", "N", "N", "B", "B", "B", "B", "N", "N", "N", "N", "B", "B", "B", "B", "N", "N", "N", "N", "B", "B", "B", "B", "N", "N", "N", "N", "B", "B", "B", "B", "N", "N", "N", "N", "B", "B", "B", "B", "N", "N", "N", "N", "B", "B", "B", "B", "N", "N", "B", "N", "B", "N", "B", "B", "N", "N", "N", "B", "B", "N", "B", "B", "B", "B", "B", "N", "N", "N", "N", "B", "B", "B", "N", "N", "N", "B", "B", "N", "B", "B", "N", "B", "N", "N", "N", "Ti", "Ti", "Ti", "Ti", "Ge", "Ge", "Ge", "Ge", "Ti", "Ti", "Ti", "Ti", "Ti", "Ge", "Ge", "Ti", "Ti", "Ti", "Ti", "Ti", "Ge", "Ge", "Ge", "Ge", "Ti", "Ti", "Ti", "Ti", "Ti", "Ge", "Ge", "Ti", "Ti", "Ti"], "cartesian_positions_angstrom": [[0.011, 2.552, -11.287], [2.543, 2.552, -11.287], [1.277, 4.801, -10.94], [3.832, 0.369, -10.76], [3.832, 3.91, -9.468], [1.278, 1.056, -9.525], [0.011, 6.068, -8.975], [2.543, 6.068, -8.974], [1.277, 3.451, -8.636], [3.832, 1.621, -7.854], [2.457, 2.737, -7.026], [0.096, 2.739, -7.026], [1.278, 5.476, -6.991], [5.097, 6.323, -6.975], [2.567, 6.326, -6.974], [3.831, 5.55, -6.866], [1.276, 1.933, -6.784], [3.832, 4.502, -5.777], [2.551, 3.623, -5.771], [5.115, 3.624, -5.77], [1.275, 0.881, -5.746], [2.579, 0.023, -5.733], [3.832, 0.878, -5.748], [1.28, 4.524, -5.751], [5.083, 0.021, -5.736], [3.832, 1.806, -4.51], [5.11, 2.715, -4.476], [2.555, 2.716, -4.476], [2.556, 6.32, -4.461], [-0.001, 6.32, -4.46], [1.277, 5.423, -4.47], [3.832, 5.426, -4.451], [1.278, 1.824, -4.447], [3.832, 4.517, -3.194], [3.832, 0.903, -3.194], [1.278, 4.517, -3.194], [1.278, 0.903, -3.194], [0.0, 0.0, -3.194], [0.0, 3.613, -3.194], [2.555, 0.0, -3.194], [2.555, 3.613, -3.194], [0.0, 6.323, -1.916], [0.0, 2.71, -1.916], [2.555, 6.323, -1.916], [2.555, 2.71, -1.916], [1.278, 1.807, -1.916], [1.278, 5.42, -1.916], [3.832, 1.807, -1.916], [3.832, 5.42, -1.916], [1.278, 0.903, -0.639], [1.278, 4.517, -0.639], [3.832, 0.903, -0.639], [3.832, 4.517, -0.639], [2.555, 3.613, -0.639], [2.555, 7.227, -0.639], [5.11, 3.613, -0.639], [5.11, 7.227, -0.639], [2.555, 2.71, 0.639], [2.555, 6.323, 0.639], [0.0, 2.71, 0.639], [0.0, 6.323, 0.639], [3.832, 5.42, 0.639], [3.832, 1.807, 0.639], [1.278, 5.42, 0.639], [1.278, 1.807, 0.639], [3.832, 4.517, 1.916], [3.832, 0.903, 1.916], [1.278, 4.517, 1.916], [1.278, 0.903, 1.916], [0.0, 0.0, 1.916], [0.0, 3.613, 1.916], [2.555, 0.0, 1.916], [2.555, 3.613, 1.916], [0.0, 6.323, 3.194], [0.0, 2.71, 3.194], [2.555, 6.323, 3.194], [2.555, 2.71, 3.194], [1.278, 1.807, 3.194], [1.278, 5.42, 3.194], [3.832, 1.807, 3.194], [3.832, 5.42, 3.194], [3.83, 4.515, 4.469], [3.828, 0.901, 4.468], [2.553, -0.004, 4.468], [1.276, 0.898, 4.467], [5.106, -0.002, 4.469], [1.278, 4.514, 4.47], [-0.001, 3.615, 4.468], [2.554, 3.61, 4.475], [2.551, 6.317, 5.75], [-0.003, 6.32, 5.744], [-0.001, 2.714, 5.746], [1.276, 1.804, 5.742], [3.83, 5.417, 5.748], [2.55, 2.709, 5.751], [1.273, 5.416, 5.749], [3.827, 1.808, 5.744], [-0.007, 3.63, 7.0], [2.552, 0.004, 7.006], [-0.004, 0.003, 7.019], [1.277, 0.899, 7.013], [3.826, 0.9, 7.012], [3.825, 4.524, 7.032], [1.275, 4.52, 7.031], [2.551, 3.609, 7.067], [1.297, 1.826, 8.289], [3.803, 1.824, 8.289], [-0.005, 2.686, 8.3], [-0.004, 6.331, 8.304], [2.55, 2.68, 8.302], [3.832, 5.43, 8.327], [1.267, 5.427, 8.326], [2.548, 6.304, 8.331], [5.102, 3.739, 9.338], [2.548, 0.126, 9.419], [1.284, 0.902, 9.53], [5.104, 0.055, 9.546], [3.813, 0.9, 9.53], [1.174, 4.544, 9.582], [3.922, 4.546, 9.582], [2.549, 3.426, 10.411], [-0.006, 5.254, 11.191], [1.26, 0.645, 11.53], [3.838, 0.644, 11.53], [-0.007, 2.86, 12.08], [2.548, 5.713, 12.026], [2.55, 2.17, 13.318], [-0.005, 6.602, 13.495], [1.26, 4.352, 13.844], [3.839, 4.354, 13.844], [-0.005, 1.679, 14.431], [2.55, 7.083, 14.39], [-0.006, 6.285, 16.056], [-0.006, 3.609, 16.054], [2.549, 5.132, 16.038], [2.549, 2.442, 16.009], [2.549, 7.034, 17.737], [-0.006, 1.708, 17.739], [1.273, 4.38, 18.245], [3.826, 4.379, 18.245], [-0.006, 6.6, 18.645], [2.549, 2.152, 18.627], [-0.005, 2.985, 20.111], [2.55, 5.763, 20.133], [1.273, 0.765, 20.514], [3.826, 0.765, 20.513], [-0.005, 5.32, 21.014], [2.55, 3.419, 21.027], [-0.006, 2.664, 22.7], [-0.006, 7.216, 22.704], [2.55, 1.513, 22.721], [2.549, 6.049, 22.751], [2.549, 3.46, 24.372], [-0.006, 5.282, 24.322]]}}], "notes_on_the_results": {"notes": ["the search could add or remove atoms at the chemical potentials given, as if from a reservoir, and the interface energy includes what that gained; had the two crystals been their only source, with pure elements left over, the same cells would give 3.19 J/m², or less if those elements reacted in turn"]}, "run_times": ["structure search with the learned potential PET-MAD (154 atoms): 915 s on 16 vCPUs (AMD EPYC).", "r²SCAN relaxation in our DFT code (154 atoms): 385 s on 16 vCPUs (AMD EPYC).", "r²SCAN single point in our DFT code (154 atoms): 818 s on 16 vCPUs (Intel Xeon)."]}